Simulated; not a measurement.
{"formula": "MgCoF5", "space_group": "P2_1/c", "property": "effective masses", "method": {"name": "r²SCAN+U without spin–orbit coupling or phonons, as the bare bands' conductivity masses, averaged over each edge's carriers at 300 K", "program": "The DFT code and BoltzTraP2 26.3.1"}, "notes": ["A carrier's mass is the harmonic mean over directions.", "The distance to the next band is the least at one k-point, among the states within 0.1 eV of the edge.", "The moments are held in their order, which a real crystal may have lost at 300 K. Another order, even of nearly the same energy, can halve or double a heavy mass.", "Values are capped at 50 mₑ. A heavier mass is only rough, and the interpolation's noise can make it far too light.", "These masses can depend strongly on the U, and with the same U two codes differed by a quarter in one of our tests. Real carriers in such a crystal may hop as small polarons, which are left out.", "Coordinates of k are in the reciprocal axes of the conventional cell.", "The remaining notes are on the crystal's structure and ground state.", "In our tests on five chlorides and bromides, the gap in r²SCAN with a U was up to 1.5 eV too narrow. We have tested no fluoride, whose gap may be several eV too narrow.", "r²SCAN+U can choose the wrong magnetic order, or give one to a crystal that really has none."], "caution": "Some of these results are doubtful; see the notes after them.", "structure": {"cell": {"a": 5.061, "b": 9.464, "c": 7.321, "beta": 109.31}, "sites": [["Mg", "4e", 0.0254, 0.0142, 0.2299], ["Co", "4e", 0.3943, 0.2416, 0.6234], ["F", "4e", 0.0882, 0.1172, 0.6021], ["F", "4e", 0.1412, 0.1081, 0.0081], ["F", "4e", 0.2938, 0.6405, 0.3378], ["F", "4e", 0.3284, 0.1769, 0.3557], ["F", "4e", 0.3641, 0.5967, 0.7704]], "relaxed_in": "r²SCAN+U (U = 2.3 eV on Co)", "starting_structure": "a calculated one from the Alexandria database"}, "values": {"electron_mass_mₑ": "over 50", "electron_masses_by_direction_mₑ": {"along b": 34, "at 2° from a": "over 50", "at 2° from the normal to the ab plane": "over 50"}, "electron_density_of_states_mass_mₑ": 24, "effective_density_of_conduction_states_at_300_K_per_cm3": 3e+21, "conduction_bottom_at": "zone-boundary point k = (0, 0, 0.5)", "distance_to_the_next_conduction_band_of_its_spin_eV": 0.0, "hole_mass_mₑ": 17, "hole_masses_by_direction_mₑ": {"at 22° from [101]": 11, "along [10−1]": 19, "along b": 31}, "hole_density_of_states_mass_mₑ": 13, "effective_density_of_valence_states_at_300_K_per_cm3": 1.2e+21, "valence_top_at": "Γ", "distance_to_the_next_valence_band_of_its_spin_eV": 0.0}, "ground_state": {"method": "r²SCAN+U", "program": "dft", "energy_above_hull_meV_per_atom": 48, "magnetic_order": "antiferromagnetic"}, "notes_on_the_results": {"notes": ["Electrons, whose edge lies at the zone-boundary point k = (0, 0, 0.5): 33.8 mₑ along b, 74 at 2° from a and 260 at 2° from the normal to the ab plane, with a harmonic mean of 64. Their density-of-states mass, with all bands and valleys, is 24.4 mₑ. At the edge's own wavevector, the next band of its spin lies 0.05 eV higher. Among the states within 0.1 eV of the edge, that vertical distance falls to zero.", "The gap of these bands, 2.43 eV, is well under HSE06's, 4.08, but HSE06 can overstate the gaps of such compounds, so either may be the nearer.", "The remaining notes are on the crystal's structure and ground state.", "Another structure of this formula, one built by analogy with a form of ZnCoF₅, in space group P-1, lies 14 meV per atom below the crystal."], "on_the_method": {"known_error": "We have no test on magnets or on bands as narrow as its electrons' and holes', whose masses depend strongly on the functional and the U, and whose real carriers often hop as small polarons."}}, "run_times": {"this_property": ["r²SCAN+U single point with band energies, 4 runs (28 atoms, 120 k-points, spin-polarised): from 68 s (bands at 56 k-points) to 3.2 min (bands at 320 k-points) on 16 vCPUs (AMD EPYC), summing to 8.8 min.", "BoltzTraP2, band interpolation and Boltzmann transport (28 atoms, 20 bands, 218 irreducible k-points): 7 s on 4 vCPUs (Intel Xeon).", "Together these used 2.4 vCPU-hours."]}}